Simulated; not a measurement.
{"formula": "La3Ta2N5S2", "space_group": "I4/mmm", "property": "orbital make-up of the electronic states", "method": {"name": "r²SCAN, with Löwdin's projections of the states", "program": "our DFT code", "known_error": "In our tests on 61 crystals, our DFT code and VASP agreed within 0.05 eV on a centre and 1 point on a share nine times in ten, but another choice of orbitals often changes a share by 10 to 60% of itself, and typically moves a centre by 0.1 eV, or by 0.3 for an early metal's d and 0.7 for a metal's p."}, "notes": ["Our DFT code projects the states on free atoms' orbitals, made orthogonal by Löwdin's method, and our own script averages over energy, so counts and shares are approximate.", "A shell's centre is the mean energy of the middle 80% of its filled states, over all its element's atoms, and its marks are the means around their 10% and 90% points. Its count includes its share of the bonds, so a formally empty shell has one too.", "What a shell has below the lowest energy that is counted, as in the 2s bands of N, O and F, is left out, so its count can be short.", "Energies are from the valence-band top, and states are counted down to −12 eV. A shell may have gaps between its marks, so its centre is a mean and needn't be a level. Weight in a distant band can pull a mark far out, and the centre too.", "The shares of the highest filled and the lowest empty state are means over any states that are degenerate with them. Those within 0.3 eV can differ, since a flatter band nearby can outweigh that state.", "The rest of the states lies in shells that aren't named, such as most elements' outer s, or in no orbital, as between the atoms. Most metals' empty p shells aren't projected on, so their neighbours' counts and shares take in part of that weight.", "The d shell of La is wide enough to take in part of the neighbours' states, so its weight in the filled states can be too high.", "The f shell of La is empty in the free atom, so its count is mixed in from other states, and its weight in the filled states depends much on the projection.", "r²SCAN puts the empty f levels of La too low, so their share of the lowest empty states can be too high.", "These states are calculated without spin–orbit coupling, which would split Ta 5d."], "structure": {"cell": {"a": 4.097, "c": 23.23}, "sites": [["La", "2a", 0, 0, 0], ["La", "4e", 0, 0, 0.1664], ["Ta", "4e", 0, 0, 0.416], ["N", "2b", 0, 0, 0.5], ["N", "8g", 0, 0.5, 0.0921], ["S", "4e", 0, 0, 0.298]], "relaxed_in": "r²SCAN", "starting_structure": "a calculated one from the Alexandria database"}, "values": {"filled_shells": {"La 5d": {"electrons_per_atom": 1.4, "centre_eV": -3.05, "lower_mark_eV": -6.2, "upper_mark_eV": -1.3}, "La 4f": {"electrons_per_atom": 0.2, "centre_eV": -1.82, "lower_mark_eV": -4.0, "upper_mark_eV": -0.7}, "Ta 5d": {"electrons_per_atom": 2.6, "centre_eV": -4.03, "lower_mark_eV": -5.1, "upper_mark_eV": -2.2}, "N 2p": {"electrons_per_atom": 4.1, "centre_eV": -2.83, "lower_mark_eV": -4.9, "upper_mark_eV": -0.8}, "S 3p": {"electrons_per_atom": 4.7, "centre_eV": -2.27, "lower_mark_eV": -3.8, "upper_mark_eV": -1.0}}, "shares_within_0.3_eV_of_the_valence_band_top_percent": {"N 2p": 78, "S 3p": 8, "La 5d": 6, "La 4f": 5, "Ta 5d": 1, "the rest": 2}, "shares_within_0.3_eV_of_the_conduction_band_bottom_percent": {"Ta 5d": 72, "La 5d": 17, "N 2p": 7, "La 4f": 4, "the rest": 1}, "shares_of_the_highest_filled_state_percent": {"N 2p": 86, "La 4f": 8, "La 5d": 5, "the rest": 1}, "shares_of_the_lowest_empty_state_percent": {"Ta 5d": 78, "La 5d": 19, "La 4f": 2}}, "ground_state": {"method": "r²SCAN", "program": "our DFT code", "energy_above_hull_meV_per_atom": 0, "magnetic_order": "none"}, "notes_on_the_results": {"notes": ["The remaining notes are on the crystal's structure and ground state.", "At its size, the gap in r²SCAN is typically 20 to 40% too narrow, by our tests, and can be under half the real one."]}, "run_times": {"this_property": ["Our DFT code, r²SCAN single point with density of states (12 atoms, 7×7×7 k-mesh, 14×14×14 k-mesh for the density of states): 21 s on 16 vCPUs (AMD EPYC)."]}}